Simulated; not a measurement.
{"material": "amorphous Y₀.₉Al₀.₁O₁.₅ on GaN", "family": "amorphous insulators on GaN and silicon carbide", "design": {"channel": "GaN", "host": "Y", "guest": "Al", "share": 0.1, "nitrogen": 0}, "what": "one cell of amorphous Y₀.₉Al₀.₁O₁.₅", "formula": "Al4Y36O60", "method": "Quenched from the melt with the learned potential PET-MAD, which also gave the vibrations, and relaxed with its cell in r²SCAN (our DFT code). The gap with vibrations is from one snapshot, so its difference from the gap at rest is noisy. A gap is at Γ. It passes over one filled level for every 20 anions, and up to as many empty ones that are spread over fewer than ten atoms. The optical permittivity is from r²SCAN in VASP.", "check_against_measurements": {"summary": "Barriers for holes were compared with 18 photoemission values from three groups, mostly of simple oxides on GaN. A change of insulator within one group's values was 0.63 eV off, against 1.03 eV for predicting no change, but among the metal oxides alone it was hardly better than predicting no change. Barriers for electrons failed the same check (1.6 eV off, no better than no change), and oxynitrides, the interface's own dipole and the other properties are unchecked.", "properties": {"barrier for holes": {"bar": "missed, with an error in a change of 0.63 eV, where 0.5 was allowed and predicting no change gives 1.03", "least_change_taken_as_resolved": "0.65 eV"}}, "failed": {"barrier for electrons": "an error in a change of 1.63 eV, against a bar of 0.50 and 1.60 for predicting no change"}}, "known_limit": "Against 12 measured cases on GaN and SiC, ten of this method's conduction edges were within about 0.8 eV, as often high as low. MgO's was about 3 eV too low, and that of an oxide of Al and Ti 1.5 eV too high. So a change in the barrier for electrons between insulators was no better than predicting none.", "caveats": ["By our own rule, a cell is partly crystallised if its cations' strongest Bragg peak is over half a perfect crystal's. Glassy ones have 0.15 to 0.4 of it, and some lie between.", "The hybrid's gaps of these glasses can miss those of real films by about 2 eV either way. Silica's is 9.9 eV against a measured 8.9 (Afanas'ev and Stesmans, 2000), and MgO's barriers on GaN are 2.3 eV for holes and 0.1 for electrons, against a measured 1.2 and 2.8 (Supardan and colleagues, 2019)."], "quench_ps": 14.1, "partly_crystallised": false, "density_g_cm3": 4.923, "optical_permittivity_zz": 3.773, "gap_ev": {"r2scan": 4.588, "hse06": 5.551, "dielectric_dependent_pbe0": 6.423, "dielectric_dependent_pbe0_with_vibrations": 6.22}, "cations": {"Al": {"anions_around": 4.0, "median_bond_angstrom": 1.764}, "Y": {"anions_around": 6.361, "median_bond_angstrom": 2.291}}, "largest_force_left_ev_angstrom": 0.038, "structure_from_learned_potential": {"lattice_angstrom": [[11.32, 0.0, 0.0], [0.0, 11.32, 0.0], [0.0, 0.0, 11.32]], "sites_fractional": [["O", 0.154, 0.4981, 0.4164], ["Y", 0.1254, 0.3006, 0.3482], ["Y", 0.0947, 0.2198, 0.9811], ["O", 0.9963, 0.1045, 0.1118], ["Y", 0.5694, 0.9596, 0.4988], ["O", 0.9315, 0.3394, 0.3308], ["Y", 0.8013, 0.2231, 0.8615], ["Y", 0.8336, 0.1894, 0.4514], ["O", 0.72, 0.2316, 0.0396], ["Y", 0.3243, 0.4451, 0.5415], ["Y", 0.2278, 0.5467, 0.2303], ["O", 0.6201, 0.5456, 0.9654], ["O", 0.2716, 0.9147, 0.1354], ["O", 0.0242, 0.8545, 0.1369], ["O", 0.0292, 0.6719, 0.5447], ["Y", 0.9448, 0.5207, 0.9879], ["O", 0.1481, 0.343, 0.1453], ["O", 0.8555, 0.7085, 0.023], ["Y", 0.5916, 0.2367, 0.6298], ["O", 0.5676, 0.9622, 0.2948], ["O", 0.272, 0.1242, 0.9941], ["Y", 0.3996, 0.8516, 0.27], ["O", 0.66, 0.7869, 0.4459], ["O", 0.2514, 0.1438, 0.2912], ["O", 0.7739, 0.0188, 0.8583], ["O", 0.7619, 0.9504, 0.1211], ["O", 0.4027, 0.6099, 0.8357], ["O", 0.1715, 0.3108, 0.8291], ["O", 0.0225, 0.1252, 0.3875], ["Y", 0.2284, 0.7588, 0.4904], ["Y", 0.8112, 0.4481, 0.646], ["Y", 0.1197, 0.0078, 0.2325], ["O", 0.3708, 0.9136, 0.4568], ["O", 0.784, 0.5735, 0.4981], ["O", 0.2076, 0.8066, 0.6832], ["O", 0.5772, 0.7877, 0.8862], ["Y", 0.9155, 0.9552, 0.9974], ["O", 0.1841, 0.5328, 0.6642], ["Y", 0.165, 0.9703, 0.7815], ["Y", 0.337, 0.272, 0.1472], ["O", 0.8565, 0.7057, 0.2875], ["O", 0.6416, 0.5962, 0.6976], ["O", 0.2103, 0.2752, 0.5225], ["Y", 0.2546, 0.4883, 0.8542], ["Al", 0.9409, 0.7237, 0.1573], ["O", 0.885, 0.5628, 0.8012], ["Y", 0.3042, 0.1005, 0.4943], ["Y", 0.8623, 0.0046, 0.6827], ["Y", 0.5541, 0.3215, 0.3646], ["O", 0.0565, 0.0322, 0.6211], ["Y", 0.3617, 0.2206, 0.8316], ["Y", 0.0811, 0.2392, 0.6716], ["O", 0.1263, 0.9078, 0.403], ["Y", 0.538, 0.4702, 0.8043], ["O", 0.0484, 0.8446, 0.8836], ["O", 0.5223, 0.2586, 0.1831], ["Y", 0.8531, 0.7553, 0.4988], ["Y", 0.6271, 0.0906, 0.1548], ["O", 0.989, 0.4028, 0.5853], ["O", 0.0155, 0.0886, 0.8584], ["O", 0.4922, 0.0139, 0.0268], ["O", 0.8228, 0.4484, 0.1303], ["Y", 0.7423, 0.6954, 0.8385], ["Y", 0.6914, 0.8182, 0.2418], ["O", 0.1085, 0.6031, 0.9033], ["O", 0.5399, 0.1597, 0.7986], ["Al", 0.0257, 0.9964, 0.4748], ["O", 0.3927, 0.374, 0.7168], ["Y", 0.8222, 0.4999, 0.3208], ["Y", 0.0374, 0.6988, 0.7484], ["Y", 0.6338, 0.4034, 0.0964], ["Al", 0.3424, 0.985, 0.0149], ["Y", 0.877, 0.2582, 0.1603], ["Y", 0.4004, 0.7696, 0.7297], ["O", 0.3016, 0.6257, 0.0668], ["O", 0.052, 0.6152, 0.1436], ["O", 0.3123, 0.8819, 0.9005], ["O", 0.7193, 0.3286, 0.5045], ["Y", 0.5821, 0.6114, 0.512], ["O", 0.9354, 0.3241, 0.9593], ["O", 0.2726, 0.1085, 0.6961], ["Y", 0.5827, 0.9792, 0.8503], ["O", 0.2858, 0.705, 0.3171], ["O", 0.737, 0.191, 0.2878], ["O", 0.7026, 0.0805, 0.5815], ["O", 0.3959, 0.6593, 0.5615], ["Al", 0.0776, 0.5222, 0.5487], ["O", 0.8549, 0.7986, 0.6999], ["O", 0.5111, 0.4312, 0.518], ["O", 0.6909, 0.3519, 0.7671], ["O", 0.8796, 0.9502, 0.4839], ["Y", 0.1657, 0.7565, 0.0218], ["O", 0.398, 0.3685, 0.9688], ["O", 0.344, 0.3943, 0.304], ["Y", 0.4817, 0.6756, 0.0106], ["O", 0.5317, 0.7412, 0.1829], ["O", 0.4829, 0.1609, 0.4844], ["O", 0.6363, 0.4752, 0.2824], ["O", 0.5205, 0.9091, 0.6795], ["O", 0.8847, 0.2077, 0.6768]]}, "structure_after_r2scan": {"lattice_angstrom": [[11.466, -0.083, -0.104], [-0.083, 11.238, -0.035], [-0.104, -0.035, 11.176]], "sites_fractional": [["O", 0.16, 0.5007, 0.4144], ["Y", 0.1229, 0.2997, 0.3511], ["Y", 0.0945, 0.2192, 0.9833], ["O", 0.9953, 0.1047, 0.114], ["Y", 0.5693, 0.959, 0.4987], ["O", 0.932, 0.341, 0.328], ["Y", 0.7967, 0.2257, 0.8618], ["Y", 0.8361, 0.1885, 0.451], ["O", 0.7136, 0.2324, 0.0379], ["Y", 0.325, 0.4482, 0.5458], ["Y", 0.2313, 0.5401, 0.2251], ["O", 0.6145, 0.5437, 0.9592], ["O", 0.2703, 0.9145, 0.1346], ["O", 0.0242, 0.8538, 0.1403], ["O", 0.0264, 0.6692, 0.5391], ["Y", 0.9438, 0.5197, 0.9865], ["O", 0.1542, 0.3446, 0.1498], ["O", 0.8585, 0.7089, 0.0216], ["Y", 0.597, 0.2327, 0.63], ["O", 0.5687, 0.9607, 0.2942], ["O", 0.2672, 0.1193, 0.9914], ["Y", 0.4005, 0.8512, 0.268], ["O", 0.6617, 0.7878, 0.445], ["O", 0.2507, 0.1435, 0.2957], ["O", 0.7737, 0.0216, 0.8583], ["O", 0.7595, 0.9499, 0.1179], ["O", 0.4048, 0.613, 0.8282], ["O", 0.1708, 0.3118, 0.8336], ["O", 0.0223, 0.1267, 0.3884], ["Y", 0.2222, 0.7537, 0.4819], ["Y", 0.8174, 0.4441, 0.6424], ["Y", 0.12, 0.0069, 0.2333], ["O", 0.3714, 0.9108, 0.4556], ["O", 0.7828, 0.5735, 0.4985], ["O", 0.2057, 0.8087, 0.6766], ["O", 0.5871, 0.7907, 0.8917], ["Y", 0.9157, 0.9526, 0.9977], ["O", 0.1831, 0.5365, 0.6637], ["Y", 0.1657, 0.9703, 0.7837], ["Y", 0.3385, 0.2678, 0.1543], ["O", 0.8546, 0.705, 0.2873], ["O", 0.6424, 0.6101, 0.6913], ["O", 0.2123, 0.275, 0.5251], ["Y", 0.2599, 0.4898, 0.867], ["Al", 0.9417, 0.7218, 0.1598], ["O", 0.8852, 0.5622, 0.7986], ["Y", 0.3044, 0.0974, 0.4974], ["Y", 0.8664, 0.0072, 0.686], ["Y", 0.5493, 0.3252, 0.3699], ["O", 0.0564, 0.0369, 0.6238], ["Y", 0.3638, 0.2225, 0.8368], ["Y", 0.0832, 0.2417, 0.6725], ["O", 0.1263, 0.9106, 0.407], ["Y", 0.5403, 0.4787, 0.7846], ["O", 0.0533, 0.8418, 0.8864], ["O", 0.5227, 0.2561, 0.1878], ["Y", 0.8526, 0.7563, 0.5002], ["Y", 0.6263, 0.0901, 0.1554], ["O", 0.9915, 0.4, 0.5758], ["O", 0.0145, 0.0849, 0.8587], ["O", 0.4875, 0.0152, 0.0274], ["O", 0.8155, 0.4489, 0.1286], ["Y", 0.7462, 0.6993, 0.8377], ["Y", 0.6903, 0.817, 0.2397], ["O", 0.1068, 0.5997, 0.9041], ["O", 0.541, 0.1644, 0.8015], ["Al", 0.0256, 0.9981, 0.4763], ["O", 0.382, 0.38, 0.727], ["Y", 0.82, 0.499, 0.3207], ["Y", 0.0409, 0.6955, 0.7475], ["Y", 0.6274, 0.403, 0.094], ["Al", 0.3401, 0.9828, 0.013], ["Y", 0.873, 0.257, 0.1586], ["Y", 0.395, 0.7716, 0.7207], ["O", 0.3008, 0.6165, 0.0556], ["O", 0.0512, 0.6136, 0.1451], ["O", 0.314, 0.8771, 0.8977], ["O", 0.7195, 0.3268, 0.5], ["Y", 0.5844, 0.611, 0.5041], ["O", 0.9344, 0.3211, 0.9641], ["O", 0.2751, 0.1077, 0.6992], ["Y", 0.5835, 0.9809, 0.8534], ["O", 0.2764, 0.7097, 0.3035], ["O", 0.7412, 0.1863, 0.286], ["O", 0.705, 0.0788, 0.5828], ["O", 0.395, 0.6557, 0.5516], ["Al", 0.0798, 0.5218, 0.5447], ["O", 0.8607, 0.8016, 0.7012], ["O", 0.5156, 0.4277, 0.5395], ["O", 0.6925, 0.3569, 0.7642], ["O", 0.8807, 0.9531, 0.4839], ["Y", 0.1647, 0.7534, 0.0267], ["O", 0.3908, 0.3653, 0.9838], ["O", 0.3545, 0.3961, 0.3122], ["Y", 0.4826, 0.676, 0.0045], ["O", 0.5289, 0.7379, 0.1834], ["O", 0.4826, 0.1584, 0.4856], ["O", 0.6329, 0.4785, 0.2869], ["O", 0.5183, 0.912, 0.6808], ["O", 0.8851, 0.2145, 0.6788]]}, "run_times": ["r²SCAN and HSE06 on the channel's crystal in our DFT code (4 atoms): 11 s on 16 vCPUs (Intel Xeon).", "melt, quench and vibrations of the glass with PET-MAD, 6 runs (100 atoms): 1,407 to 1,757 s each on 4 vCPUs (AMD EPYC).", "r²SCAN relaxation of the glass in our DFT code, 6 runs (100 atoms): 154 to 314 s each on 16 vCPUs (AMD EPYC).", "levels of the glass in our DFT code, once with HSE06 and twice with dielectric-dependent PBE0, 6 runs (100 atoms): 286 to 358 s each on 16 vCPUs (AMD EPYC, Intel Xeon).", "melt and quench of the insulator on the channel with PET-MAD, 10 runs (282 atoms): 1,292 to 1,798 s each on 16 vCPUs (AMD EPYC, Intel Xeon).", "r²SCAN relaxation of the stack in our DFT code, 10 runs (372 atoms): 326 to 646 s each on 16 vCPUs (AMD EPYC, Intel Xeon)."]}